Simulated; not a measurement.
{"formula": "Na3YU2Te6", "space_group": "C2/m", "property": "orbital make-up of the electronic states", "method": {"name": "r²SCAN+rVV10, with Löwdin's projections of the states", "program": "our DFT code", "known_error": "In our tests on 61 crystals, our DFT code and VASP agreed within 0.05 eV on a centre and 1 point on a share nine times in ten, but another choice of orbitals often changes a share by 10 to 60% of itself, and typically moves a centre by 0.1 eV, or by 0.3 for an early metal's d and 0.7 for a metal's p."}, "notes": ["Our DFT code projects the states on free atoms' orbitals, made orthogonal by Löwdin's method, and our own script averages over energy, so counts and shares are approximate.", "A shell's centre is the mean energy of the middle 80% of its filled states, over all its element's atoms, and its marks are the means around their 10% and 90% points. Its count includes its share of the bonds, so a formally empty shell has one too.", "Energies are from the valence-band top, and states are counted down to −12 eV, or −17 for Y 4d, U 6d, Te 5s and Te 5p. A shell may have gaps between its marks, so its centre is a mean and needn't be a level. Weight in a distant band can pull a mark far out, and the centre too.", "In reality the 5f states of U are much changed by spin–orbit coupling and by correlation, which are left out, so their figures are only a rough guide.", "The shares of the highest filled and the lowest empty state are means over any states that are degenerate with them. Those within 0.3 eV can differ, since a flatter band nearby can outweigh that state.", "The rest of the states lies in shells that aren't named, such as most elements' outer s, or in no orbital, as between the atoms. Most metals' empty p shells aren't projected on, so their neighbours' counts and shares take in part of that weight.", "The d shells of Y and U are wide enough to take in part of the neighbours' states, so their weight in the filled states can be too high.", "These states are calculated without spin–orbit coupling, which would split Te 5p.", "The remaining notes are on the crystal's structure and ground state.", "A partly filled 5f shell has several states in r²SCAN, and a calculation can end in one that is up to 0.1 eV per atom above the lowest, with another gap and another ranking of the magnetic orders.", "The ground state's moments on uranium are the spins alone, without the orbital moments that spin–orbit coupling brings. The real moments on uranium, and their order, may be quite different, or they may vanish.", "The ground state's band edges weren't searched for again with spin–orbit coupling, so its gap with that may be too wide. The ground state's two gaps alone don't show whether spin–orbit coupling has inverted the bands.", "With spin–orbit coupling a gap in r²SCAN+rVV10 is usually too narrow, unless the bands are inverted, so it needn't be nearer the real one than the gap without.", "r²SCAN+rVV10 can choose the wrong magnetic order, or give one to a crystal that really has none."], "caution": "The crystal's structure or ground state is in some doubt; see the notes after the results.", "values": {"filled_shells": {"Y 4d": {"electrons_per_atom": 1.8, "centre_eV": null, "lower_mark_eV": null, "upper_mark_eV": -1.7}, "U 6d": {"electrons_per_atom": 2.0, "centre_eV": null, "lower_mark_eV": null, "upper_mark_eV": -2.1}, "U 5f": {"electrons_per_atom": 3.2, "centre_eV": -0.24, "lower_mark_eV": -1.7, "upper_mark_eV": 0.0}, "Te 5s": {"electrons_per_atom": 1.7, "centre_eV": -11.18, "lower_mark_eV": -11.5, "upper_mark_eV": -10.5}, "Te 5p": {"electrons_per_atom": 4.7, "centre_eV": -2.77, "lower_mark_eV": -4.0, "upper_mark_eV": -1.8}}, "shares_within_0.3_eV_of_the_valence_band_top_percent": {"U 5f": 91, "Te 5p": 5, "U 6d": 2, "Y 4d": 2, "the rest": 1}, "shares_within_0.3_eV_of_the_conduction_band_bottom_percent": {"U 6d": 51, "Y 4d": 26, "Te 5p": 9, "U 5f": 4, "the rest": 9}, "shares_of_the_highest_filled_state_percent": {"U 5f": 87, "Te 5p": 8, "Y 4d": 2, "U 6d": 2, "the rest": 1}, "shares_of_the_lowest_empty_state_percent": {"U 6d": 55, "Y 4d": 27, "Te 5p": 8, "the rest": 9}}, "structure": {"cell": {"a": 7.763, "b": 13.448, "c": 7.874, "beta": 109.2}, "sites": [["Na", "2a", 0, 0, 0], ["Na", "4g", 0, 0.3316, 0], ["Y", "2d", 0, 0.5, 0.5], ["U", "4h", 0, 0.1666, 0.5], ["Te", "4i", 0.2542, 0, 0.7406], ["Te", "8j", 0.2435, 0.3369, 0.7411]], "relaxed_in": "r²SCAN+rVV10", "starting_structure": "a calculated one from the Alexandria database"}, "ground_state": {"method": "r²SCAN+rVV10", "program": "our DFT code", "energy_above_hull_meV_per_atom": 2, "magnetic_order": "antiferromagnetic"}, "notes_on_the_results": {"notes": ["Part of Y 4d lies far down, among the s bands, which pull its lower mark down to −9.2 eV, and can pull its centre too, which comes out at −3.31 eV, so neither is given as a value.", "Part of U 6d lies far down, among the s bands, which pull its lower mark down to −10.9 eV, and can pull its centre too, which comes out at −3.83 eV, so neither is given as a value.", "The remaining notes are on the crystal's structure and ground state.", "In r²SCAN+rVV10, a gap as narrow as this crystal's is often half the real one, or less."]}, "run_times": {"this_property": ["Our DFT code, r²SCAN+rVV10 single point with density of states, with its SCF unconverged (24 atoms, 48 k-points, 280-point k-mesh for the density of states, spin-polarised): 23 min on 16 vCPUs (Intel Xeon).", "Our DFT code, r²SCAN+rVV10 single point with density of states (24 atoms, 48 k-points, 280-point k-mesh for the density of states, spin-polarised): 24 min on 32 vCPUs (Intel Xeon).", "Together these used 19 vCPU-hours."]}}